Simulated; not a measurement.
{"material": "amorphous SiO₂/largely crystalline HfO₂ with an oxide layer of 75% Sr and 25% Ca", "family": "dipole layers between amorphous silica and largely crystalline hafnia", "design": {"dopant": "Sr", "codopant": "Ca", "share": 25}, "added_cations_1e14_per_cm2": {"Ca": 1.81, "Sr": 5.44}, "method": "Learned potentials made this structure. NEP89 quenched the two films, and PET-MAD relaxed them, and then, with every mass set to 25 u, melted the middle of the stack at 5000 K, held it at 3200 K for 4.5 ps, cooled it to 1400 K in 9 ps and then to 100 K, and relaxed it. r²SCAN at 500 eV (PAW, Γ point, dipole correction) then relaxed it for up to 12 steps, towards 0.12 eV/Å. Atoms tagged 0 stayed where the potentials put them, and those tagged 2 moved as one body. The undoped stacks' and crystalline oxides' values were calculated beforehand in the DFT code, with the same PAW files. A threshold shift is the vacuum step of a blank, which is the same stack with a layer of HfO₂, less this stack's.", "check_against_measurements": "This method missed its check: for six elements, differences between mean shifts were 0.32 V off, where 0.25 was allowed and predicting no change gives 0.44. That supports a large change's direction, and not its size. The other quantities are unchecked. No measured shift was compared for Ca. Measured with Sr alone, in other stacks: the most negative of five caps of unknown dose (Kirsch et al., Applied Physics Letters, 2008), whose shifts were 0.25 to 0.6 V in size (Sivasubramani et al., VLSI Symposium 2007).", "limits": "There is no silicon channel, gate metal or fixed charge, and the layer was put at the interface by hand. The potentials have no explicit long-range electrostatics. PET-MAD's energies favour large dipoles more than r²SCAN's do, so it probably exaggerates differences between layers. The slab's free faces can set its gap. The melt's height is fixed by an assumed volume for each oxide, which the added thickness mostly repeats.", "note": "This is one small glass. Its step scatters from glass to glass by 0.6 to 1.2 V, depending on the layer, so only the mean of many is a prediction. A state's shares are as the DFT code divides it among the atoms, and another division would give other shares.", "zero_of_the_shifts": "The blank only adds HfO₂ to HfO₂, which should shift nothing, yet its vacuum step lies 0.26 ± 0.05 V from that of the stack with no layer, for an unknown cause. So the zero of these shifts is unsure by about that much, and those from the blank were mostly more negative than the measured ones.", "threshold_shift_of_all_cells_V": {"mean": -1.085, "standard_error": 0.088, "cells": 127, "mean_from_the_stack_with_no_layer": -0.816}, "r2SCAN": {"vacuum_step_hafnia_less_silica_eV": -0.447, "slab_gap_eV": 3.671, "highest_filled_state_shares": {"O": 0.93, "Si": 0.0, "Hf": 0.04, "Sr": 0.03, "Ca": 0.0}, "lowest_empty_state_shares": {"O": 0.59, "Si": 0.06, "Hf": 0.08, "Sr": 0.25, "Ca": 0.02}, "threshold_shift_V": -1.243, "largest_force_left_eV_per_angstrom": 0.073, "dopants": {"Ca": {"effective_coordination_number": 4.7, "oxygen_bond_angstrom": 2.312, "share_of_its_oxygens_on_Si": 0.8, "share_of_its_oxygens_on_Hf": 0.3}, "Sr": {"effective_coordination_number": 4.48, "oxygen_bond_angstrom": 2.475, "share_of_its_oxygens_on_Si": 0.68, "share_of_its_oxygens_on_Hf": 0.36}}, "Si_O_Si_bridges": 42, "oxygens_on_one_Si": 12, "O_O_bonds": 0}, "structure_from_the_learned_potentials": {"cell_angstrom": [10.5, 10.5, 29.0], "elements": "O O O O O O O O O Si O O Si Si O Si Si Si O O O O O O O Si O O O O O Si O O O O O O O O O O Si Si Si O Si O O O Si O O O Si Si O O Si Si Si O Si O Si Si O O Si O Si Si O Hf O O O O O O O Hf Hf O O O Hf Hf O Hf O O O Hf Hf O Hf O O O Hf O O O O O O Hf O O O O Hf O O Hf O Hf Hf O O O O Hf O Hf O O O O O Hf O Hf Hf O Hf Hf O Hf O Hf O O O Sr O O Ca O O O O Sr Sr O Ca Sr Sr Sr", "tags": "1001000100101011101011011101100011011110001100100000001011101111101100002221211212211121211222111111121212112122211111221221121112222212212221221111111111111111", "positions_angstrom": [[2.074, 2.572, 10.218], [7.977, 2.748, 6.862], [0.426, 9.484, 7.445], [3.332, 0.705, 14.886], [2.584, 2.646, 5.735], [4.185, 0.449, 6.196], [9.515, 9.741, 5.258], [1.577, 5.824, 9.863], [2.039, 4.202, 7.761], [7.746, 1.691, 8.058], [1.412, 8.421, 10.762], [6.371, 1.012, 7.601], [2.227, 1.187, 9.485], [0.568, 9.525, 5.818], [3.64, 5.402, 14.116], [5.247, 4.718, 9.654], [3.002, 6.791, 13.614], [9.56, 9.828, 8.232], [4.82, 8.671, 10.724], [1.297, 8.131, 5.321], [8.39, 6.133, 10.179], [3.47, 0.194, 9.777], [8.597, 4.931, 5.621], [9.955, 10.005, 12.076], [7.617, 2.224, 9.59], [3.119, 1.048, 13.289], [0.085, 3.268, 6.233], [6.17, 9.458, 12.844], [5.18, 5.278, 11.142], [8.351, 9.051, 7.477], [9.152, 0.88, 8.062], [5.559, 10.349, 6.854], [6.238, 3.716, 14.062], [10.289, 6.73, 11.739], [2.138, 6.81, 7.497], [3.508, 10.151, 12.544], [9.57, 9.172, 9.705], [5.967, 0.392, 10.159], [1.776, 1.823, 12.998], [9.245, 4.48, 8.205], [2.243, 1.184, 7.887], [7.773, 6.522, 7.572], [8.971, 5.719, 11.711], [4.812, 0.748, 15.665], [9.147, 3.828, 6.697], [1.614, 5.299, 5.438], [5.903, 2.314, 13.466], [8.038, 7.598, 5.235], [1.598, 0.23, 5.485], [6.657, 4.666, 8.832], [1.607, 3.85, 6.243], [4.051, 5.562, 8.755], [10.165, 6.702, 6.601], [6.602, 9.758, 5.714], [6.25, 1.971, 10.463], [1.216, 6.734, 6.162], [4.313, 2.17, 12.998], [4.794, 9.836, 16.412], [4.817, 9.858, 9.613], [2.69, 1.112, 6.318], [4.731, 9.06, 12.365], [1.994, 7.63, 14.495], [0.278, 9.588, 10.789], [4.315, 7.684, 13.161], [1.252, 6.848, 11.091], [8.066, 5.465, 8.752], [5.083, 3.025, 9.956], [0.884, 0.376, 10.012], [8.619, 6.443, 6.199], [5.19, 9.317, 8.086], [2.451, 5.576, 8.509], [8.099, 9.102, 5.865], [5.543, 3.946, 21.947], [4.073, 7.447, 23.335], [2.777, 2.2, 23.71], [4.23, 9.442, 19.316], [5.22, 9.196, 23.76], [6.936, 5.612, 20.198], [1.768, 3.681, 18.125], [8.072, 3.948, 21.757], [4.151, 2.124, 19.583], [6.659, 5.696, 22.238], [1.408, 2.2, 22.235], [1.661, 2.196, 20.176], [9.446, 9.243, 19.711], [4.414, 4.201, 18.034], [1.41, 9.198, 22.232], [0.406, 5.498, 18.222], [10.471, 2.196, 23.761], [2.964, 0.414, 19.688], [7.14, 7.132, 18.193], [2.778, 9.201, 23.707], [2.776, 5.703, 23.709], [4.073, 0.447, 23.337], [8.339, 3.926, 19.669], [6.762, 0.642, 18.049], [3.069, 4.034, 19.633], [6.058, 1.099, 14.609], [9.73, 3.786, 18.086], [7.977, 6.476, 12.736], [6.084, 8.965, 17.87], [2.823, 7.448, 21.75], [1.715, 9.217, 20.116], [5.218, 5.696, 23.76], [7.425, 8.957, 16.485], [8.027, 5.7, 23.714], [6.898, 2.22, 20.102], [5.707, 2.411, 18.348], [0.293, 3.949, 21.948], [6.952, 9.181, 19.919], [0.294, 7.449, 21.947], [10.471, 9.198, 23.76], [9.324, 7.448, 23.34], [9.427, 2.151, 20.03], [9.908, 7.333, 18.041], [5.699, 5.728, 18.607], [1.981, 7.92, 17.916], [0.362, 9.222, 18.203], [4.072, 3.946, 23.338], [8.073, 0.448, 21.756], [0.207, 9.369, 16.215], [8.029, 2.2, 23.715], [8.074, 7.447, 21.756], [0.358, 2.148, 18.614], [1.714, 5.707, 19.859], [6.66, 2.199, 22.24], [4.206, 5.812, 19.969], [6.947, 4.007, 18.148], [4.7, 2.03, 16.616], [2.822, 0.449, 21.751], [5.545, 0.449, 21.948], [9.325, 0.447, 23.339], [0.294, 0.448, 21.944], [1.408, 5.7, 22.234], [3.172, 7.632, 19.478], [5.219, 2.197, 23.765], [6.661, 9.198, 22.237], [8.19, 0.439, 19.593], [5.547, 7.447, 21.947], [9.323, 3.948, 23.342], [8.028, 9.201, 23.713], [8.47, 7.41, 19.631], [2.82, 3.949, 21.753], [10.47, 5.699, 23.762], [6.683, 2.053, 12.029], [8.517, 0.224, 15.82], [4.648, 7.35, 17.928], [1.713, 0.504, 18.105], [2.563, 9.132, 16.023], [0.861, 5.497, 16.325], [9.38, 4.217, 11.886], [9.448, 5.62, 19.847], [9.576, 0.637, 17.991], [7.832, 8.647, 11.486], [10.31, 2.115, 11.58], [2.311, 6.334, 12.184], [5.904, 5.716, 13.229], [10.152, 7.226, 15.31], [3.073, 3.95, 11.83], [2.946, 4.072, 16.022]]}, "structure_after_r2SCAN": {"cell_angstrom": [10.5, 10.5, 29.0], "elements": "O O O O O O O O O Si O O Si Si O Si Si Si O O O O O O O Si O O O O O Si O O O O O O O O O O Si Si Si O Si O O O Si O O O Si Si O O Si Si Si O Si O Si Si O O Si O Si Si O Hf O O O O O O O Hf Hf O O O Hf Hf O Hf O O O Hf Hf O Hf O O O Hf O O O O O O Hf O O O O Hf O O Hf O Hf Hf O O O O Hf O Hf O O O O O Hf O Hf Hf O Hf Hf O Hf O Hf O O O Sr O O Ca O O O O Sr Sr O Ca Sr Sr Sr", "tags": "1001000100101011101011011101100011011110001100100000001011101111101100002221211212211121211222111111121212112122211111221221121112222212212221221111111111111111", "positions_angstrom": [[2.122, 2.578, 10.255], [7.977, 2.748, 6.862], [0.426, 9.484, 7.445], [3.617, 0.696, 14.974], [2.584, 2.646, 5.735], [4.185, 0.449, 6.196], [9.515, 9.741, 5.258], [1.597, 5.828, 9.869], [2.039, 4.202, 7.761], [7.746, 1.691, 8.058], [1.487, 8.424, 10.742], [6.371, 1.012, 7.601], [2.272, 1.206, 9.489], [0.568, 9.525, 5.818], [3.681, 5.371, 14.103], [5.246, 4.712, 9.653], [3.024, 6.763, 13.626], [9.56, 9.828, 8.232], [4.806, 8.675, 10.708], [1.297, 8.131, 5.321], [8.395, 6.098, 10.181], [3.528, 0.24, 9.776], [8.597, 4.931, 5.621], [10.072, 10.012, 12.092], [7.631, 2.246, 9.572], [3.262, 1.006, 13.386], [0.085, 3.268, 6.233], [6.182, 9.399, 12.842], [5.171, 5.271, 11.139], [8.351, 9.051, 7.477], [9.152, 0.88, 8.062], [5.559, 10.349, 6.854], [6.224, 3.746, 14.045], [10.276, 6.811, 11.655], [2.138, 6.81, 7.497], [3.531, 10.099, 12.612], [9.612, 9.187, 9.714], [6.01, 0.394, 10.182], [1.906, 1.791, 13.158], [9.245, 4.48, 8.205], [2.243, 1.184, 7.887], [7.773, 6.522, 7.572], [9.031, 5.71, 11.694], [5.119, 0.753, 15.72], [9.147, 3.828, 6.697], [1.614, 5.299, 5.438], [6.017, 2.313, 13.45], [8.038, 7.598, 5.235], [1.598, 0.23, 5.485], [6.657, 4.666, 8.832], [1.607, 3.85, 6.243], [4.051, 5.562, 8.755], [10.165, 6.702, 6.601], [6.602, 9.758, 5.714], [6.294, 1.978, 10.471], [1.216, 6.734, 6.162], [4.445, 2.083, 12.957], [5.175, 9.836, 16.461], [4.855, 9.873, 9.621], [2.69, 1.112, 6.318], [4.746, 9.016, 12.35], [2.118, 7.642, 14.569], [0.348, 9.588, 10.776], [4.331, 7.618, 13.096], [1.274, 6.857, 11.09], [8.066, 5.465, 8.752], [5.11, 3.017, 9.972], [0.939, 0.386, 10.013], [8.619, 6.443, 6.199], [5.19, 9.317, 8.086], [2.451, 5.576, 8.509], [8.099, 9.102, 5.865], [5.996, 4.008, 22.068], [4.526, 7.509, 23.455], [3.23, 2.262, 23.83], [4.679, 9.511, 19.406], [5.673, 9.258, 23.881], [7.386, 5.68, 20.301], [2.197, 3.759, 18.271], [8.525, 4.01, 21.878], [4.608, 2.182, 19.68], [7.112, 5.758, 22.359], [1.862, 2.261, 22.355], [2.13, 2.268, 20.302], [9.89, 9.306, 19.884], [4.849, 4.251, 18.127], [1.863, 9.26, 22.353], [0.845, 5.547, 18.389], [10.924, 2.258, 23.882], [3.429, 0.48, 19.812], [7.585, 7.19, 18.28], [3.231, 9.263, 23.828], [3.229, 5.764, 23.829], [4.526, 0.508, 23.458], [8.767, 3.977, 19.785], [7.21, 0.682, 18.123], [3.528, 4.092, 19.759], [6.275, 1.123, 14.582], [10.159, 3.829, 18.22], [8.015, 6.419, 12.721], [6.525, 9.014, 17.922], [3.276, 7.51, 21.871], [2.174, 9.276, 20.232], [5.671, 5.758, 23.881], [7.869, 9.006, 16.519], [8.48, 5.761, 23.834], [7.332, 2.271, 20.189], [6.138, 2.45, 18.419], [0.746, 4.011, 22.069], [7.395, 9.235, 19.998], [0.747, 7.511, 22.068], [10.924, 9.26, 23.881], [9.777, 7.51, 23.461], [9.873, 2.216, 20.184], [10.348, 7.41, 18.209], [6.142, 5.78, 18.714], [2.42, 7.966, 18.048], [0.817, 9.294, 18.401], [4.525, 4.008, 23.459], [8.526, 0.51, 21.876], [0.624, 9.446, 16.404], [8.482, 2.262, 23.836], [8.527, 7.509, 21.876], [0.8, 2.21, 18.78], [2.178, 5.78, 19.996], [7.113, 2.26, 22.361], [4.671, 5.862, 20.084], [7.383, 4.05, 18.241], [5.071, 2.009, 16.72], [3.276, 0.51, 21.872], [5.998, 0.51, 22.069], [9.778, 0.509, 23.459], [0.747, 0.51, 22.065], [1.861, 5.762, 22.355], [3.629, 7.692, 19.595], [5.672, 2.259, 23.885], [7.114, 9.26, 22.358], [8.617, 0.494, 19.729], [6.0, 7.509, 22.068], [9.776, 4.009, 23.462], [8.482, 9.262, 23.834], [8.896, 7.469, 19.755], [3.273, 4.01, 21.874], [10.923, 5.76, 23.883], [6.804, 2.087, 12.014], [8.999, 0.336, 16.036], [5.088, 7.401, 18.033], [2.148, 0.576, 18.255], [2.91, 9.08, 16.093], [1.229, 5.561, 16.486], [9.555, 4.242, 11.874], [9.886, 5.67, 19.966], [10.019, 0.689, 18.17], [7.977, 8.658, 11.638], [10.475, 2.11, 11.662], [2.244, 6.299, 12.243], [5.942, 5.746, 13.209], [10.354, 7.313, 15.644], [3.143, 3.928, 11.917], [3.315, 4.116, 16.148]]}, "run_times": ["melt and quench of 2 cells with the learned potential PET-MAD, 64 runs (160 atoms): 2,532 to 5,174 s each on 4 vCPUs (AMD EPYC, Intel Xeon).", "r²SCAN relaxation, 127 runs (160 atoms): 103 to 1,049 s each on 16 vCPUs (AMD EPYC, Intel Xeon).", "HSE06 single point, 4 runs (160 atoms): 415 to 643 s each on 16 vCPUs (AMD EPYC)."]}